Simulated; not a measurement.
{"material": "amorphous Si₅₃H₃₇O₁₀ at 1.941 g/cm³", "family": "covalent amorphous films", "design": {"base": "Si", "second": "O", "second_percent": 10, "third": "H", "third_percent": 37, "fourth": null, "fourth_percent": 0, "packing": 90}, "nominal_atomic_percent": {"H": 37.0, "O": 10.0, "Si": 53.0}, "method": "Learned potentials (NEPs) cooled 6 melts of about 135 atoms (starting temperature 2400 to 2800 K) at 5.9 to 84 K/ps, at the design's density. Of several coolings of each, the amorphous one of lowest energy was annealed by the learned potential PET-MAD. The amorphous ones were 6 from NEP89. r²SCAN+rVV10 then relaxed each glass's atoms at 0 K. Springs hindered gas molecules from forming while it was hot, and O from bonding to C or H. The density is an input. So fast a quench leaves far more dangling bonds than a real film has, and the composition may really crystallise or unmix. VASP then calculated the cells in r²SCAN+rVV10 at one k-point, without spin. A cell counts as relaxed if no force is over 0.15 eV/Å. A learned potential proposes how the ions follow a strain or a field, and directions in which it slides are pinned. That can leave one cell's modulus a fifth too high. The moduli are Voigt's averages, an upper bound. Neighbours are counted within 0.4 Å of the sum of their covalent radii but not across four-membered rings, and their means are over the atoms other than hydrogen. The mean bond length averages each kind of bond's median, and leaves out bonds to hydrogen. The formation energy is from the elements' crystals and molecules, whose runs had their own cutoff and k-meshes, with no correction. The electrons' responses are plain r²SCAN's. The spectrum is of independent electrons on a finer mesh, with the empty bands raised by HSE06's shift. The index is at 633 nm, from ε∞ in a finite field, with that spectrum's dispersion. A defect's absorption can pull a cell's index below √ε∞.", "check_against_measurements": {"summary": "Against measurements on deposited films, at their measured densities, this method's mean error, and its root-mean-square error in a change, were: Young's modulus 15% high and 31% (9 cases, and 4 with no value); index 31% high and 76% (10 cases, and 7 with no value); dielectric constant κ 4% low and 23% (13 cases, and 1 with no value). Over amorphous materials of all sorts, they were 1% high and 2% for 50 bond lengths, and 1% high and 13% for 53 coordination numbers. The index did no better than predicting no change. No formation energy or thermal conductivity was compared.", "properties": {"Young's modulus": {"bar": "missed, with an error in a change of 31%, against a bar of 22% and 143% for predicting no change", "least_change_taken_as_resolved": "37%"}, "dielectric constant κ": {"bar": "missed, with an error in a change of 23%, against a bar of 15% and 40% for predicting no change", "least_change_taken_as_resolved": "27%"}, "mean bond length": {"bar": "missed, with an error in a change of 2.7% among films, against a bar of 2% and 22% for predicting no change", "least_change_taken_as_resolved": "4%"}, "mean coordination number": {"bar": "missed, with an error in a change of 13% (15% among films), against a bar of 10% and 69% for predicting no change", "least_change_taken_as_resolved": "17%"}}, "failed": {"refractive index": "an error in a change of 76%, against a bar of 3.5% and 18% for predicting no change"}}, "density_g_per_cm3": {"mean": 1.941, "standard_error": 0.0, "cells": 6}, "youngs_modulus_gpa": {"mean": 55.895, "standard_error": 1.907, "cells": 6}, "refractive_index": {"mean": 2.832, "standard_error": 0.004, "cells": 2}, "static_dielectric_constant": {"mean": 8.505, "standard_error": 0.47, "cells": 2}, "mean_coordination": {"mean": 3.675, "standard_error": 0.005, "cells": 6}, "mean_bond_length_angstrom": {"mean": 2.193, "standard_error": 0.002, "cells": 6}, "formation_energy_ev_per_atom": {"mean": -0.279, "standard_error": 0.01, "cells": 6}, "pressure_gpa": {"mean": 2.078, "standard_error": 0.128, "cells": 6}, "reuss_lower_bound_on_youngs_modulus_gpa": 51.531, "neighbours": {"H": {"Si": {"number": 1.013, "median_distance_angstrom": 1.486}}, "O": {"Si": {"number": 2.012, "median_distance_angstrom": 1.631}}, "Si": {"H": {"number": 0.707, "median_distance_angstrom": 1.486}, "O": {"number": 0.379, "median_distance_angstrom": 1.631}, "Si": {"number": 2.902, "median_distance_angstrom": 2.34}}}, "notes_on_the_results": {"remarks": ["Cell 1 gave no response to a field. Its gap in r²SCAN is under 0.25 eV, which is too narrow for a finite field.", "Cell 4 gave no response to a field. Its ε∞ was very uneven or far too large, as a level in the gap can make it, and is left out.", "HSE06's highest filled and lowest empty levels at Γ, which may be a defect's, lie 0.19, 0.96, 2.08, 0.53 eV apart in the cells. It puts the six levels on each side of the gap 0.45 eV further apart, on average, than r²SCAN does.", "The cells' own indices are 2.836, 2.828.", "These cells' mean spectrum absorbs at the index's wavelength (α is about 20,000 cm⁻¹), so that figure is the real part."]}, "run_times": ["melt and quenches on learned NEPs in LAMMPS, and an anneal on PET-MAD-S 1.6, 6 runs (134 to 136 atoms): 7,243 to 13,864 s each on 4 vCPUs (AMD EPYC).", "r²SCAN+rVV10 relaxation in VASP, 6 runs (134 to 136 atoms): 436 to 3,044 s each on 16 vCPUs (AMD EPYC, Intel Xeon).", "r²SCAN response to a field in VASP, with no result: 148 s on 16 vCPUs (AMD EPYC).", "r²SCAN+rVV10 elastic constants in VASP, 6 runs (134 to 136 atoms): 1,384 to 2,061 s each on 16 vCPUs (AMD EPYC, Intel Xeon).", "HSE06 levels in VASP, 4 runs (134 to 136 atoms): 183 to 653 s each on 16 vCPUs (AMD EPYC).", "r²SCAN optical spectrum in VASP, 4 runs (134 to 136 atoms): 710 to 1,501 s each on 16 vCPUs (AMD EPYC).", "r²SCAN response to a field in VASP, 3 runs (134 to 136 atoms): 1,586 to 4,143 s each on 16 vCPUs (AMD EPYC).", "r²SCAN+rVV10 force constants in VASP, 3 runs (134 to 136 atoms): 741 to 1,419 s each on 16 vCPUs (AMD EPYC)."]}